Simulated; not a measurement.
{"subject": "Segregation of F as an interstitial to the coincidence interface of Si-terminated CoSi2(111) with Ru(0001)", "series": ["Guests as interstitials at the coincidence interface of Si-terminated CoSi2(111) with Ru(0001), in which the guest changes", "F as an interstitial at the interfaces of CoSi2 (fluorite), in which the other material or the faces that meet changes"], "method": "Plane-wave PAW r²SCAN, at a cutoff of 570 eV, with no spin–orbit coupling, zero-point energy or entropy. The periodic cell has 157 sites and one guest for every 0.86 nm² of the interface, 9.9 Å from its images. Its size is fixed, and its second interface, whose atoms are held, is 15.3 Å away across the CoSi2. The learned potential PET-MAD proposed forms at the interface from 66 starts. r²SCAN relaxed 8 of those forms, mostly the likeliest to be lowest. The perfect crystal, in a cell of 96 sites, was searched likewise. The potential also started the guest on the host's sites, with that atom pushed into a hole or onto the face, and in further holes. Forms that DFT found lower from those are included. Throughout, the perfect crystal included, the guest is an added atom. It may prefer another sort of site, which isn't compared here. A guest beside a vacancy wasn't tried, and a large one may lie lower there. Nor was it tried on the sites of the Ru or inside that, where it may lie lower. Relaxations ran to 0.015 eV/Å, looser than the program's default, on 4 k-points with a Gaussian smearing of 0.25 eV. Each energy is a single point on 27 k-points, at a smearing of 0.15 eV, with a search for lower electronic states, extrapolated to no smearing. In those the program solves a few k-points and interpolates to the rest, which isn't its default, and the search's trials take a coarser mesh. The other cells' meshes are about as dense. The other methods are such single points on r²SCAN's lowest structures, scaled to their own volume of CoSi2: PBEsol (510 eV, lengths × 0.9993) and RPBE (510 eV, lengths × 1.0144). Neighbours are an element's atoms up to 1.25 times as far as its nearest. A segregation energy is a form's energy less that of the guest's lowest form in the perfect crystal, so a negative one means that the interface binds it. The perfect crystal's lowest form was also relaxed in r²SCAN in a cell of 324 sites. That changes its lowest energy by -0.10 eV in r²SCAN, and the segregation energies count from there. PBEsol and RPBE take r²SCAN's change. Whether the guest would dissolve or precipitate isn't tested.", "known_errors": "In our tests on 6 cases at interfaces, twice the area moved the lowest segregation energy by 0.04 eV on average (8% of the mean size, and at most 0.11 eV), and the change in the work of separation by 0.07 eV on average (8% of the mean size, and at most 0.18 eV). Harder searches on other potentials found a form over 0.05 eV lower, in the bulk or at the interface, in none of 20 random cases, and on the faces in 4 of 20. None of those tests had a compound wire or SiO2. An added guest in a conducting compound has many forms. ", "lab_check": "Too few measurements could be compared to pass or fail our segregation energies at interfaces. Against the only one, a loosely measured enthalpy at Al's interface with Al₂O₃, r²SCAN bound the guest too weakly, by 57% of the measured size.", "clean_interface": {"method": "r²SCAN", "surface_cells_of_wire_and_partner": [7, 13], "angle_between_their_shortest_lattice_vectors_deg": 5.2, "wire_strain_percent": 0, "partner_principal_strains_percent": [2.0, 2.0], "wire_thickness_A": 15.3, "partner_thickness_A": 8.5, "wire_atoms_in_a_full_layer": 21, "wire_atoms_added_at_the_interface": 0, "wires_outer_layers": [{"atoms": 21, "spacing_from_the_partners_first_layer_A": 2.6}], "pairs_across_the_interface": {"Co-Ru": {"shortest_A": 2.7, "within_3.26_A": {"pairs_per_nm2": 17.5, "mean_A": 2.77}}, "Si-Ru": {"shortest_A": 2.28, "within_3.08_A": {"pairs_per_nm2": 29.2, "mean_A": 2.61}}}, "a_layer_of_the_wire": "It has 3 planes, over which its values are means. The outermost plane is 1.89 Å from the partner's first layer.", "work_of_separation_J_m2": 3.85, "work_of_parting_one_layer_within_the_wire_J_m2": 3.13, "found_by": "learned potentials' searches over translations and the number of the wire's formula units, with the lowest forms relaxed in r²SCAN. The orientation and termination were chosen, and the interface was kept sharp."}, "in_the_perfect_crystal": [{"form": "near a site of Co, whose atom it has pushed into a hole", "r²SCAN": {"site_without_the_guest": {"neighbours": "8 Si at a mean 2.30 Å", "Voronoi_volume_A3": 10.6}, "guest_to_the_pushed_atom_A": 3.18, "guest_off_that_site_A": 0.95, "guest_to_neighbours_A": {"Si": [1.85, 1.86]}, "guest_Voronoi_volume_A3": 13.8, "largest_move_of_the_host_but_for_the_pushed_atom_A": 0.26, "guest_Bader_charge_e": -0.99}}, {"form": "interstitial", "r²SCAN": {"nearest_site_of_the_clean_cell_A": 1.36, "guest_to_neighbours_A": {"Si": [1.79, 1.79], "Co": [1.9]}, "guest_Voronoi_volume_A3": 11.8, "largest_move_of_the_host_A": 0.53, "guest_Bader_charge_e": -0.97, "above_the_lowest_eV": 1.11}}], "at_the_interface": [{"form": "near a site of Co, whose atom it has pushed into a hole, 1.9 Å from the plane", "such_places_per_nm2": 1.17, "r²SCAN": {"site_without_the_guest": {"neighbours": "7 Si at a mean 2.44 Å and 3 Ru at a mean 2.82 Å", "Voronoi_volume_A3": 12.8}, "guest_to_the_pushed_atom_A": 3.1, "guest_off_that_site_A": 0.98, "guest_to_neighbours_A": {"Si": [1.67]}, "guest_Voronoi_volume_A3": 16.1, "largest_move_of_the_host_but_for_the_pushed_atom_A": 0.43, "guest_Bader_charge_e": -0.94, "segregation_energy_eV": -0.42}}, {"form": "interstitial, 2.4 Å from the plane", "such_places_per_nm2": 3.5, "r²SCAN": {"nearest_site_of_the_clean_cell_A": 1.23, "guest_to_neighbours_A": {"Si": [1.73, 2.04], "Co": [1.93]}, "guest_Voronoi_volume_A3": 12.7, "largest_move_of_the_host_A": 0.55, "guest_Bader_charge_e": -0.95, "segregation_energy_eV": 0.05}}, {"form": "interstitial, 0.8 Å from the plane", "such_places_per_nm2": 3.5, "r²SCAN": {"nearest_site_of_the_clean_cell_A": 1.03, "guest_to_neighbours_A": {"Si": [1.72], "Co": [1.91], "Ru": [2.06]}, "guest_Voronoi_volume_A3": 12.3, "largest_move_of_the_host_A": 0.79, "guest_Bader_charge_e": -0.88, "segregation_energy_eV": 0.46}}, {"form": "interstitial, 2.8 Å from the plane", "such_places_per_nm2": 3.5, "r²SCAN": {"nearest_site_of_the_clean_cell_A": 1.34, "guest_to_neighbours_A": {"Si": [1.79, 1.84], "Co": [1.96]}, "guest_Voronoi_volume_A3": 11.8, "largest_move_of_the_host_A": 0.6, "guest_Bader_charge_e": -0.96, "segregation_energy_eV": 0.66}}, {"form": "interstitial, 2.8 Å from the plane", "such_places_per_nm2": 3.5, "r²SCAN": {"nearest_site_of_the_clean_cell_A": 1.37, "guest_to_neighbours_A": {"Si": [1.79, 1.86], "Co": [1.91]}, "guest_Voronoi_volume_A3": 11.9, "largest_move_of_the_host_A": 0.54, "guest_Bader_charge_e": -0.96, "segregation_energy_eV": 0.76}}, {"form": "interstitial, 1.6 Å from the plane", "such_places_per_nm2": 3.5, "r²SCAN": {"nearest_site_of_the_clean_cell_A": 1.26, "guest_to_neighbours_A": {"Si": [1.73, 1.94], "Co": [1.97]}, "guest_Voronoi_volume_A3": 12.2, "largest_move_of_the_host_A": 0.64, "guest_Bader_charge_e": -0.96, "segregation_energy_eV": 0.76}}], "lowest_form": {"segregation_energy_eV": {"r²SCAN": -0.42, "PBEsol": -0.34, "RPBE": -0.51}, "agreement": "The methods agree on the sign. In r²SCAN, PBEsol and RPBE the interface binds the guest. They span 0.17 eV, or 33% of the largest."}, "cohesion": {"method": "The cell is parted between its two materials by 13 Å of vacuum, with a dipole correction, and relaxed. The change in the work of separation is the guest's energy on the faces less that in its lowest form at the interface (Rice and Wang's measure), so a positive one strengthens it and a negative one embrittles it. This is ideal brittle parting, with no plasticity, and it matters only as far as the guest gathers there. r²SCAN relaxed 8 of the potential's forms on the faces. The two materials stay joined at the cell's second interface.", "lab_check": "This sort missed its lab check, of the sign of a guest's effect on adhesion. With the guest in the lowest form that counted on either face, r²SCAN (in some cases r²SCAN+rVV10) had the right sign in 12 of 13 cases where it lowers a measured adhesion, and in 6 of 11 where it raises one (3 of 11 before we found values on oxides' faces unsound, and stopped counting them). With the guest kept on the wire's face those were 9 of 13 and 9 of 11. Most of the measurements are loose, and a bare face can be far more reactive than a real one.", "with_the_guest_on_the_face_of_the_wire": {"form": "added, 1.7 Å beyond the outermost plane of the face of CoSi2", "r²SCAN": {"guest_to_neighbours_A": {"Si": [1.61]}, "largest_move_of_the_host_A": 0.06, "guest_Bader_charge_e": -0.88, "change_in_work_function_eV": 0.23, "segregation_energy_eV": -3.15}, "change_in_work_of_separation_eV_per_guest": {"r²SCAN": -2.74, "PBEsol": -2.72, "RPBE": -2.69}, "at_this_coverage": {"r²SCAN": {"J_m2": -0.51, "percent_of_the_clean_work": -13.3}}, "agreement": "The methods agree on the sign. In r²SCAN, PBEsol and RPBE it lowers the work of separation of the interface. They span 0.05 eV, or 2% of the largest."}, "with_the_guest_on_the_face_of_the_other_material": {"form": "added, 1.6 Å beyond the outermost plane of the face of Ru", "r²SCAN": {"guest_to_neighbours_A": {"Ru": [2.25, 2.26, 2.27]}, "largest_move_of_the_host_A": 0.05, "guest_Bader_charge_e": -0.68, "change_in_work_function_eV": 0.19, "segregation_energy_eV": -2.58}, "change_in_work_of_separation_eV_per_guest": {"r²SCAN": -2.16, "PBEsol": -2.14, "RPBE": -1.99}, "at_this_coverage": {"r²SCAN": {"J_m2": -0.4, "percent_of_the_clean_work": -10.5}}, "agreement": "The methods agree on the sign. In r²SCAN, PBEsol and RPBE it lowers the work of this parting, which isn't the easiest. They span 0.17 eV, or 8% of the largest."}, "notes_on_the_results": {"doubts": ["The clean CoSi2 parts more easily within itself, so this isn't where the joint would break, and its own atoms may also gain by staying on the other face."]}}, "structure": {"about": "The lowest form at the interface, relaxed in r²SCAN, in Å, from the guest outwards. The interface is normal to z.", "cell": [[9.396, 3.255, 0.0], [-7.517, 6.51, 0.0], [5.638, -1.085, 23.791]], "atoms": "F 0.00 0.00 0.00; Si -0.05 -1.56 -0.59; Si -0.04 0.76 -2.37; Si 2.33 -0.52 1.16; Si -2.38 -0.64 1.17; Si 2.00 1.94 -0.63; Si -2.12 1.96 -0.60; Co -0.02 2.84 -1.23; Co 1.78 -2.57 0.46; Co -0.02 -1.38 -2.84; Co -1.99 -2.47 0.06; Ru -1.27 -0.16 3.07; Ru 1.33 0.14 3.07; Si -0.15 3.28 1.09; Si 1.83 -2.47 -2.02; Si -0.26 -3.57 0.97; Ru 0.32 -2.38 2.91; Co 3.70 0.76 0.06; Ru -0.23 2.24 3.07; Si -1.94 -2.47 -2.19; Co 1.77 1.94 -2.86; Co -1.88 1.89 -2.84; Co -3.78 0.91 0.44; Si 3.69 -1.41 -0.70; Si 1.82 -0.27 -3.70; Si -3.84 -1.37 -0.69; Si -1.93 -0.30 -3.68; Si 3.70 0.80 -2.21; Si -3.80 0.80 -2.05; Co 1.87 3.99 0.35; Ru -2.47 -2.65 2.76; Ru -2.94 1.97 2.91; Ru 2.47 2.61 2.88; Ru 2.93 -2.19 2.90; Si -0.06 2.97 -3.79; Co 3.63 -1.36 -2.93; Ru 4.09 0.34 2.78; Co -3.81 -1.34 -2.91; Ru -4.12 -0.38 2.89; Si -0.02 -3.56 -3.64; Si -2.00 4.11 -2.26; Ru 0.13 -0.90 5.05; Si 3.88 -3.33 1.00; Si -0.05 -1.39 -5.18; Ru -1.57 1.41 5.05; Ru 1.28 1.72 5.05; Si 5.57 -0.32 0.93; Si -5.58 -0.43 0.94; Ru -2.69 -1.15 4.95; Ru 2.90 -0.59 4.96; Si 1.83 1.88 -5.20; Si -1.94 1.87 -5.19; Si -5.67 1.86 -0.52; Ru -1.07 -3.35 4.92; Si -3.80 2.96 -3.66; Ru 1.68 -3.16 4.97; Co 5.63 -2.40 -0.03; Co 1.82 -0.29 -5.97; Co -1.92 -0.29 -5.95; Ru -5.70 1.84 2.25; Si 3.69 -1.39 -5.22; Co -5.64 1.90 -2.81; Si -3.81 -1.37 -5.21; Ru 3.98 1.91 4.93; Ru 5.73 -2.01 2.72; Ru -4.31 1.18 4.97; Si 5.59 -0.28 -3.66; Co -0.06 2.94 -6.01; Si -5.70 -0.27 -3.65; Si -0.05 0.78 -6.75; Co -0.04 -3.57 -5.92; Ru 2.44 4.20 4.93; Ru -1.39 -0.23 6.97; Ru 1.45 0.08 6.97; Ru 4.43 -2.85 4.92; Si -1.92 -2.47 -6.67; Ru -0.23 2.40 6.97; Si 1.82 -2.48 -6.72; Ru 5.58 -0.35 4.88; Ru 0.27 -2.48 7.06; Co -3.82 2.95 -5.93; Si 7.52 -1.31 -0.66; Si 3.71 0.79 -6.67; Si -3.81 0.78 -6.73; Si -7.48 0.85 -2.07; Si -5.69 1.87 -5.14; Ru -3.02 2.08 7.06; Ru 2.57 2.65 7.06; Ru 2.99 -2.17 7.08; Si -1.94 4.04 -6.67; Co 5.59 -0.30 -5.92; Co 7.50 -1.46 -2.89; Ru -4.11 -0.42 7.07; Ru 4.20 0.33 7.05; Co -5.69 -0.28 -5.93; Si 1.79 -0.34 -8.25; Si -1.94 -0.28 -8.24; Ru 1.82 -4.68 7.12; Si -0.02 2.92 -8.28; Ru 0.11 -0.73 8.97; Ru 7.13 -2.54 4.95; Co -0.06 0.76 -9.07; Ru 8.49 -1.73 2.86; Ru -1.43 1.36 8.97; Ru 1.15 1.64 8.97; Ru 5.70 -1.87 7.04; Co -1.89 -2.46 -8.94; Ru -2.59 -1.14 9.08; Ru 2.85 -0.49 9.08; Si -3.85 2.94 -8.22; Co 1.79 -2.52 -9.05; Co 3.66 0.79 -8.94; Si -3.81 -3.57 -8.21; Ru -1.08 -3.27 9.12; Ru 6.85 0.53 7.04; Ru 1.67 -3.01 9.23; Co -3.83 0.81 -9.05; Si -0.04 -1.40 -9.85; Co -1.94 3.97 -8.95; Si -5.68 -0.29 -8.22; Ru 3.94 1.88 9.12; Si -7.56 0.78 -6.73; Si 1.81 1.86 -9.85; Ru -4.18 1.14 9.23; Si -1.94 1.82 -9.85; Ru 2.34 4.13 9.23; Si 3.70 -1.40 -9.65; Si -3.82 -1.40 -9.65; Ru 4.48 -2.86 9.12; Si -9.44 1.86 -5.21; Ru 8.47 -1.66 7.07; Si -0.01 -1.64 11.05; Ru 5.58 -0.33 9.69; Si -0.06 0.75 -11.31; Co -0.06 0.75 11.35; Si 1.99 1.99 11.05; Si -2.15 1.91 11.05; Si -7.56 2.91 -8.22; Si -5.69 1.85 -9.90; Si -1.92 -2.45 -11.17; Si 3.59 -1.60 11.02; Si 3.65 0.75 -11.17; Co -7.52 0.76 -9.05; Ru 7.08 -2.61 9.08; Si -3.84 0.77 -11.32; Si -1.91 3.97 -11.17; Co 3.72 0.65 11.51; Si 1.82 -4.67 11.03; Si 5.48 2.03 11.02; Co 3.76 -1.42 -11.87; Co -3.85 -1.47 -11.87; Co 5.65 -2.43 11.51; Si -5.70 3.98 -11.32; Si 7.68 -1.42 11.02; Si -7.55 0.77 -11.32; Si -9.45 1.86 -9.65; Co 7.36 0.78 11.51; Co -9.48 1.89 -11.87"}, "run_times": ["relaxations with the learned potential PET-MAD, which propose the guest's sites, 4 runs (96 to 157 atoms): 121 to 482 s each on 16 vCPUs (AMD EPYC, Intel Xeon).", "r²SCAN relaxation, 25 runs (96 to 158 atoms): 46 to 991 s each on 8 vCPUs (AMD EPYC, Intel Xeon).", "r²SCAN single point, with a search for lower electronic states, in the DFT code, 5 runs (96 to 97 atoms): 453 to 633 s each on 8 vCPUs (AMD EPYC, Intel Xeon).", "PBEsol stresses of the perfect crystal, for its lattice, in the DFT code (3 atoms): 6 s on 16 vCPUs (AMD EPYC).", "PBEsol single point, with a search for lower electronic states, in the DFT code, 2 runs (96 to 97 atoms): 263 to 292 s each on 8 vCPUs (AMD EPYC).", "RPBE stresses of the perfect crystal, for its lattice, in the DFT code (3 atoms): 6 s on 16 vCPUs (AMD EPYC).", "RPBE single point, with a search for lower electronic states, in the DFT code, 2 runs (96 to 97 atoms): 343 to 434 s each on 8 vCPUs (AMD EPYC).", "r²SCAN single point, with a search for lower electronic states, in the DFT code, 13 runs (157 to 325 atoms): 65 to 135 s each on one H100.", "PBEsol single point, with a search for lower electronic states, in the DFT code, 6 runs (157 to 158 atoms): 33 to 37 s each on one H100.", "RPBE single point, with a search for lower electronic states, in the DFT code, 6 runs (157 to 158 atoms): 32 to 46 s each on one H100.", "r²SCAN relaxation, 13 runs (157 to 325 atoms): 15 to 22 s each on one H100."]}